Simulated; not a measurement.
{"formula": "Al4(P2S6)3", "space_group": "C2", "property": "point defect", "of": {"defect": "Br on S's site", "site": ["S", "4c", 0.0773, 0.0158, 0.7556]}, "method": {"name": "r²SCAN+rVV10 supercell at one k-point, searched from several starting structures in PBEsol, corrected for its size, and set against HSE06's band edges", "program": "VASP 6.6.1, with our DFT code for the band edges and the permittivity, and pydefect 0.10.1 for the correction", "known_error": "Twenty donors' levels were 0.15 eV from measured ones on average, but the seven deeper than 0.1 eV were 0.4 off and the worst 1.4; formation energies were 0.5 eV off for Schottky and Frenkel pairs, nearly all in halides, and a like calculation of neutral oxygen vacancies was 0.8 eV off."}, "notes": ["The remaining notes are on the crystal's structure and ground state.", "The gap in r²SCAN+rVV10 is typically 20 to 30% too narrow, by our tests."], "caution": "Some of these results are doubtful; see the notes after them.", "values": {"host_band_gap_eV": 3.21, "stable_charges": [1, 0, -1], "transition_levels": [{"charges": "+1/0", "above_valence_band_eV": 1.92, "below_conduction_band_eV": 1.29}, {"charges": "0/-1", "above_valence_band_eV": 2.07, "below_conduction_band_eV": 1.13}], "formation_energy_with_fermi_level_at_valence_band_top_eV": {"+1": -0.17, "0": 1.74, "-1": 3.81}, "formation_energy_with_fermi_level_in_mid_gap_eV": 1.43, "growth_for_these_energies": {"favours_the_defect": "most", "chemical_potentials_from_elements_at_0_K_eV": {"Br": -1.08, "S": -0.42}, "in_equilibrium_with": ["Br₂ gas at 1000 K and 1 bar", "elemental P", "solid Al₂S₃ from the Materials Project"]}, "unpaired_electrons": {"+1": 0, "0": 1, "-1": 0}, "capture_of_a_carrier": {"charge_before": 0, "captures": "hole", "zero_phonon_line_eV": 1.92, "relaxation_energy_eV": 0.93, "mean_phonon_energy_meV": 24, "huang_rhys_factor": 39.3, "classical_barrier_to_nonradiative_capture_eV": 0.26, "emission_peak_if_radiative_eV": 0.98, "emission_width_at_300_K_eV": 0.53}}, "structure": {"cell": {"a": 17.579, "b": 10.152, "c": 6.72, "beta": 106.93}, "sites": [["Al", "2a", 0, 0, 0], ["Al", "2a", 0, 0.3489, 0], ["Al", "4c", 0.1741, 0.5222, 0.0011], ["P", "4c", 0.015, 0.6827, 0.1686], ["P", "4c", 0.1462, 0.1757, 0.8327], ["P", "4c", 0.1881, 0.1874, 0.1693], ["S", "4c", 0.08, 0.8466, 0.2535], ["S", "4c", 0.0773, 0.0158, 0.7556], ["S", "4c", 0.0784, 0.1773, 0.2327], ["S", "4c", 0.0853, 0.5127, 0.2326], ["S", "4c", 0.087, 0.6712, 0.7557], ["S", "4c", 0.0859, 0.3555, 0.7675], ["S", "4c", 0.246, 0.3584, 0.2469], ["S", "4c", 0.2467, 0.1782, 0.7478], ["S", "4c", 0.2485, 0.5214, 0.7483]], "relaxed_in": "r²SCAN+rVV10", "starting_structure": "a calculated one from the Materials Project"}, "ground_state": {"method": "r²SCAN+rVV10", "program": "our DFT code", "energy_above_hull_meV_per_atom": 0, "magnetic_order": "none"}, "notes_on_the_results": {"notes": ["Charges from +1 to −1 were calculated, in a supercell of 56 atoms whose images lie 10.2 Å apart. There, at one mean-value k-point, away from Γ, VASP relaxed 13 defect structures with PBEsol, and then, with r²SCAN+rVV10, the best at each charge that the defect held. A relaxation stops, often at its first step in the second functional, once it is predicted to gain under 4 meV more in the first or 8 meV in the second, and that gain is counted. One that runs out of steps may have up to 50 meV left. The size correction (after Kumagai and Oba) uses a static permittivity of 4.6 to 11.2 by axis. Of three sites it is on the one that is lowest at a charge of +1, by 0.10 and 0.39 eV in PBEsol. Its other charges were started only there, and on another site its levels may differ. Of the nine sites that S has, only three were calculated.", "Aligned by the mean electrostatic potential, HSE06's valence-band top lies 0.43 eV below r²SCAN+rVV10's, and its conduction-band bottom 0.21 eV above r²SCAN+rVV10's, whose gap is 2.57 eV with the supercell's settings. Unless it is said below, a deep level stays put while those edges move, so its depth changes by that edge's shift.", "At a charge of +1, it has 1 P at 2.24 Å, where S had 1 P at 2.00 Å and 1 Al at 2.42 Å (of which 1 Al is now 2.82 Å away). At a charge of 0, with one unpaired electron and 77% of the atoms' spin on one P, one Br and one S, it has 1 Al at 2.47 Å and 1 P at 2.55 Å, where S had 1 P at 2.00 Å and 1 Al at 2.42 Å, and lies 0.4 Å off the site. At a charge of −1, it has 1 Al at 2.34 Å and 1 P at 2.74 Å, where S had 1 P at 2.00 Å and 1 Al at 2.42 Å, and lies 0.5 Å off the site.", "At a charge of 0 the defect can capture a hole from the valence-band top, which frees 1.92 eV. The atoms then move, by 4.9 amu^½ Å in mass-weighted distance, and give 0.93 eV to phonons, so the emission peaks at 0.98 eV. Of that relaxation, 0.09 eV is the correction for the cell's size, mostly for the ions' polarisation beyond it. The motion and its forces are only those within the cell. By the forces that set off that motion, the phonons' mean energy is 24 meV, and so the Huang–Rhys factor is 39. That makes the band 0.35 eV wide at half its height in the cold, and 0.53 eV at 300 K. The two states' parabolas cross 0.26 eV up, which is the classical barrier to capture without light. Any error in HSE06's gap passes into these energies. Stiff modes rule the phonons' mean energy, so the Huang–Rhys factor is a lower bound. In our tests in GaN, this method's emission peaks were 0.15 to 0.9 eV too low.", "Br₂ is taken as no richer than at 1000 K and 1 bar, and all else is at 0 K. With the Fermi level less than 0.17 eV above the valence-band top its energy is below zero, so it would form until it had pushed the Fermi level back.", "The charge 0 is stable by only 0.08 eV, which is within this method's error, so it may not be stable at all. Only the nearest neighbours are listed, so longer bonds may be left out. HSE06 often makes so wide a gap too narrow, by a few tenths of an eV or, in the widest, by over 2 eV, so levels may lie further from one edge or both than is given, and one just inside the true gap may be missed. The edges' error also passes into the formation energies of charged states, and of those with a shallow or localised carrier."]}, "run_times": {"this_property": ["Our DFT code, r²SCAN single point (28 atoms, 24 k-points): 21 s on 4 vCPUs (AMD EPYC).", "Our DFT code, r²SCAN single point (28 atoms, 60 k-points): 12 s on 16 vCPUs (AMD EPYC).", "Our DFT code, r²SCAN single point with band energies, 3 runs (28 atoms): from 12 s (24 k-points, bands at 17 k-points) to 31 s (24 k-points, bands at 67 k-points) on 16 vCPUs (AMD EPYC), summing to 55 s.", "Our DFT code, HSE06 single point with band energies (28 atoms, 30 k-points, bands at 3 k-points): 3.5 min on 32 vCPUs (AMD EPYC).", "Our DFT code, r²SCAN DFPT Γ-point phonons, permittivity and Born charges with their ground state (28 atoms, 32 k-points, further k-points of its own for the field's response): 3.2 min on 16 vCPUs (AMD EPYC).", "pydefect, finite-size charge corrections, 14 runs: 1 to 2 s each on 4 vCPUs, summing to 26 s.", "Its runs, timed or not, include those on the perfect crystal, and any on an element, but not those behind its hull of competing phases."]}}